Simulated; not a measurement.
{"formula": "Ca2HfO4", "space_group": "Pbam", "property": "point defect", "of": {"defect": "Cl on O's site", "site": ["O", "4g", 0.2278, 0.0444, 0]}, "method": {"name": "HSE06 supercell at one k-point, with the atoms held where r²SCAN left them after a search in PBEsol, and corrected for its size", "program": "VASP 6.6.1, with our DFT code for the band gap and the permittivities, and pydefect 0.10.1 for the correction", "known_error": "Twenty donors' levels were 0.13 eV from measured ones on average, but the eight deeper than 0.1 eV were 0.3 off and the worst 1.2."}, "notes": ["Charges from +1 to −1 were calculated, in a supercell of 84 atoms whose images lie 11.3 Å apart. There, at one mean-value k-point, away from Γ, VASP relaxed eleven defect structures with PBEsol, and then, with r²SCAN, the best at each charge that the defect held. A relaxation stops, often at its first step in the second functional, once it is predicted to gain under 4 meV more in the first or 8 meV in the second, and that gain is counted. One that runs out of steps may have up to 50 meV left. The size correction (after Kumagai and Oba) uses a static permittivity of 12 to 23 by axis. Of two sites it is on the one that is lowest at a charge of +1, by 0.67 eV in PBEsol. Its other charges were started only there, and on another site its levels may differ.", "Only the nearest neighbours are listed, so longer bonds may be left out.", "The remaining notes are on the crystal's structure and ground state.", "The gap in r²SCAN is typically 20 to 30% too narrow, by our tests."], "caution": "Some of these results are doubtful; see the notes after them.", "values": {"host_band_gap_eV": 5.47, "stable_charges": [1, 0], "further_charges_may_be_stable": true, "transition_levels": [{"charges": "+1/0", "above_valence_band_eV": null, "below_conduction_band_eV": null}]}, "structure": {"cell": {"a": 5.709, "b": 9.847, "c": 3.263}, "sites": [["Ca", "4g", 0.0668, 0.3195, 0], ["Hf", "2b", 0, 0, 0.5], ["O", "4g", 0.2278, 0.0444, 0], ["O", "4h", 0.1378, 0.8065, 0.5]], "relaxed_in": "r²SCAN", "starting_structure": "a calculated one from the Materials Project"}, "ground_state": {"method": "r²SCAN", "program": "our DFT code", "energy_above_hull_meV_per_atom": 3, "magnetic_order": "none"}, "notes_on_the_results": {"notes": ["VASP then ran HSE06 on two of the defect's structures and on the perfect cell, with the atoms held. Those are the states that were stable in r²SCAN or might become so, and the hybrid hasn't tested any other charge. The valence-band top is the perfect cell's highest level, moved by r²SCAN's step from its k-point to the true top, and the gap of 5.5 eV is HSE06's by our DFT code. These values leave out spin–orbit coupling, which hardly changes the ground state's gap.", "As the Fermi level rises through the gap, the defect's charge goes from +1 to 0. (+1/0) isn't settled: at a charge of 0, the study in r²SCAN, with self-interaction taken out, traps its electron, and the hybrid binds it less than that study does, and by under 0.6 eV if at all, on a structure from that study. It isn't known whether the defect can turn negative.", "Counting from the valence-band top, the study from r²SCAN's energies, in the same gap, has (+1/0) at 4.90 eV. That study's energy at a charge of 0 isn't plain r²SCAN's, whose self-interaction tends to spread a carrier. The trapped electron's energy is taken from its orbital, as calculated in the same structure without that carrier. Not all of that study's levels are settled.", "At a charge of +1, it has 3 Ca at 2.55 to 2.90 Å, 2 Hf at 2.61 Å and 6 O at 3.00 to 3.08 Å, where O had 2 Hf at 2.13 Å, 3 Ca at 2.35 to 2.86 Å and 6 O at 2.74 to 3.23 Å, and lies 0.3 Å off the site.", "With self-interaction taken out, the study in r²SCAN traps an electron 0.56 eV from the conduction-band bottom, at a charge of 0. Methods can differ by half an eV or more on such a carrier, even on one structure.", "At a charge of −1 the extra electrons spread widely from each of the search's usual starting structures that settled in PBEsol, whose conduction band lies too low. So four distorted starting structures were relaxed again at a k-point where that band lies 0.58 eV higher. None gave a settled structure with those electrons localised in the gap. A DX centre isn't ruled out.", "These further numbers aren't settled. A state at a charge of 0 isn't counted, since a carrier is bound less than in r²SCAN with its self-interaction taken out. If it is counted, then by HSE06's own states, at +1 and 0, (+1/0) lies 0.25 eV below the conduction-band bottom.", "No starting structure put a second electron into the first one's distortion, so a state with two may lie lower than any here, which would deepen its level or add one.", "HSE06 often makes so wide a gap too narrow, by a few tenths of an eV or, in the widest, by over 2 eV, so levels may lie further from one edge or both than is given, and one just inside the true gap may be missed.", "The remaining notes are on the crystal's structure and ground state.", "Learned potentials relaxed some other structures of this formula and put them higher, and DFT didn't calculate them, so one may still be lower."]}, "run_times": {"this_property": ["Our DFT code, r²SCAN single point (14 atoms, 60 k-points): 6 s on 4 vCPUs (AMD EPYC).", "Our DFT code, HSE06 single point with band energies (14 atoms, 30 k-points, bands at 2 k-points): 39 s on 16 vCPUs (AMD EPYC).", "Our DFT code, r²SCAN single point with band energies (14 atoms, 135 k-points, bands at 4 k-points): 11 s on 4 vCPUs (AMD EPYC).", "Our DFT code, r²SCAN DFPT Γ-point phonons, permittivity and Born charges with their ground state (14 atoms, 60 k-points, further k-points of its own for the field's response): 1.9 min on 4 vCPUs (Intel Xeon 6975P-C).", "pydefect, finite-size charge corrections, 14 runs: 2 to 4 s each on 4 vCPUs, summing to 31 s.", "Its runs, timed or not, include those on the perfect crystal, and the semilocal search for the defect's structures."]}}